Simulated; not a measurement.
{"material": "amorphous In₆₅Ge₂₂Hf₁₃ oxide", "nominal_atomic_percent": {"Ge": 8.22, "Hf": 4.86, "In": 24.3, "O": 62.62}, "how_its_cells_were_made": "The learned potential PET-MAD-S 1.6 cooled 6 melts of about 99 atoms (starting temperature 3400 to 3900 K) at 75 to 86 K/ps, with its pressure corrected to DFT's, to 45% of their starting temperature, and then to 300 K in a few ps. VASP, in r²SCAN+rVV10 without spin, then relaxed each glass's atoms and volume at 0 K. Springs kept the hot anions from pairing. So fast a quench leaves more disorder than a real glass has, and the composition may really crystallise or unmix.", "cell": "Number 2 of 6. One cell's values scatter about the glass's.", "atoms_in_the_cell": {"Ge": 8, "Hf": 5, "In": 24, "O": 62}, "structure": {"method": "A learned potential's quench, last relaxed in r²SCAN+rVV10 by our DFT code.", "cubic_cell_side_angstrom": 11.033, "positions_angstrom": {"Ge": [[6.21, 8.51, 2.22], [1.39, 7.26, 8.62], [5.93, 6.8, 6.62], [6.76, 10.38, 10.66], [2.44, 3.0, 8.62], [8.07, 6.44, 0.63], [7.52, 2.3, 7.46], [8.73, 6.1, 4.67]], "Hf": [[1.87, 9.88, 0.49], [6.49, 4.03, 4.78], [10.23, 9.59, 7.08], [3.27, 1.03, 3.34], [5.55, 4.82, 9.55]], "In": [[9.98, 0.93, 1.58], [3.5, 4.52, 5.64], [8.56, 6.71, 8.5], [9.41, 2.63, 4.3], [7.2, 9.89, 7.41], [2.75, 4.83, 10.88], [0.92, 6.87, 5.1], [8.72, 3.62, 9.9], [9.8, 9.34, 10.4], [4.67, 1.34, 6.31], [0.31, 6.59, 1.01], [10.55, 1.19, 9.26], [4.38, 9.22, 5.15], [4.76, 4.0, 2.2], [8.93, 9.63, 4.05], [4.32, 1.55, 10.98], [2.65, 10.48, 8.21], [4.39, 8.38, 10.25], [1.43, 1.68, 6.08], [11.03, 4.4, 7.2], [6.48, 0.77, 2.91], [3.11, 7.18, 2.75], [1.34, 3.86, 2.81], [1.07, 9.56, 3.73]], "O": [[6.23, 0.97, 10.46], [2.05, 3.71, 6.94], [3.68, 4.31, 8.87], [2.63, 8.26, 4.61], [1.91, 5.15, 4.35], [2.61, 2.58, 10.4], [4.29, 6.36, 6.4], [11.0, 8.32, 8.57], [9.56, 2.13, 10.96], [1.27, 6.31, 7.16], [3.03, 8.3, 0.88], [3.02, 2.73, 2.32], [0.21, 0.0, 10.88], [6.49, 6.32, 8.22], [4.91, 5.03, 4.04], [7.17, 5.89, 5.66], [5.05, 3.65, 0.15], [0.95, 4.64, 0.98], [10.99, 8.79, 5.39], [7.1, 9.76, 3.04], [1.39, 6.21, 10.0], [10.79, 2.83, 5.8], [1.91, 0.16, 4.74], [8.5, 1.1, 3.17], [5.31, 3.37, 6.28], [3.21, 2.33, 4.97], [9.67, 5.05, 8.66], [3.42, 5.48, 1.7], [7.82, 2.76, 5.79], [0.36, 8.51, 0.33], [9.22, 10.5, 8.72], [0.69, 0.04, 7.56], [6.18, 2.82, 3.22], [4.7, 0.77, 1.84], [4.65, 6.38, 10.3], [0.64, 2.91, 8.74], [6.86, 3.45, 8.63], [5.71, 9.32, 0.71], [0.95, 7.41, 2.9], [8.78, 10.5, 5.93], [6.1, 8.5, 6.18], [2.75, 8.41, 8.76], [8.39, 4.54, 3.88], [8.66, 7.57, 3.83], [3.09, 1.52, 7.83], [4.89, 8.2, 3.29], [4.15, 10.36, 6.85], [8.31, 10.36, 0.45], [6.25, 9.4, 9.26], [8.62, 8.27, 7.26], [9.46, 5.87, 1.41], [10.39, 10.19, 2.71], [7.42, 5.14, 10.64], [4.94, 0.22, 4.4], [9.09, 2.27, 8.19], [10.96, 2.35, 2.91], [10.14, 5.82, 5.66], [8.52, 7.62, 10.4], [2.16, 10.71, 2.22], [6.77, 6.95, 1.68], [6.51, 0.86, 7.33], [3.27, 10.63, 10.24]]}}, "density": {"method": "The volume that VASP's r²SCAN+rVV10 gave after the learned potential's quench.", "known_error": "It was 4% from the measured density (root mean square) in 45 oxide glasses and dense films.", "g_per_cm3": 6.46}, "thermal_conductivity": {"method": "Calculated by the harmonic theory of Allen and Feldman, in r²SCAN+rVV10 without spin, by our plane-wave PAW DFT code. That relaxed the cell's atoms again at its volume, to 0.003 eV/Å, and found its force constants by perturbation theory, at 500 eV and Γ. They were interpolated to 4×4×4 wavevectors, with the long-ranged forces of the Born charges. A mode's diffusivity sums its couplings to the others by the heat flux, and we gave that sum's delta function a Gaussian's standard deviation of 0.99 meV, which is four spacings of the lower half of the modes. The modes have Bose–Einstein statistics, and the structure is frozen at every temperature. Anharmonicity, the long free paths of sound waves, any electrons' heat and a film's interfaces are left out.", "known_error": "It usually reads low, and it failed its check on films. For about 55 bulk oxide glasses at room temperature, it gave a median 0.8 of the measured value, and 0.65 to 1.1 for eight in ten. About a quarter of those were measured as diffusivities, which we multiplied by our own heat capacities. For 19 oxide and nitride films the median was 0.8 too, but that range was 0.5 to 1.6, and it predicted the changes between one laboratory's films no better than assuming none. In–Zn and In–Ga–Zn oxides read 0.45 to 0.75, and no oxide of Hf or Zr could be checked. Other temperatures are nearly unchecked, and the cold values can be much lower still, as Si₃N₄'s was at 100 K.", "at_300_k_w_per_m_k": 0.684, "along_x_y_and_z_at_300_k_w_per_m_k": [0.713, 0.692, 0.647], "by_temperature_w_per_m_k": {"100 K": 0.402, "150 K": 0.516, "200 K": 0.594, "250 K": 0.647, "300 K": 0.684, "400 K": 0.73, "500 K": 0.755, "600 K": 0.77}}, "dielectric_response": {"method": "Perturbation theory in r²SCAN+rVV10 by our DFT code, on a shifted 2×2×2 mesh, with the ions' part from the harmonic modes at Γ. One soft mode can dominate that part in a cell.", "known_error": "These weren't themselves checked against measurements. In 356 oxide cells both constants were a median 2% above those of a method in VASP, whose static constant erred by about 25% against measured oxides. That one was 1.6 to 1.8 times too high for five of nine films with much La or Zr, and only 0.4 to 0.6 of the four highest measured constants, those of Nb₂O₅, SrTa₂O₆, LaLuO₃ and a bismuth borate.", "electronic_dielectric_constant": 3.96, "static_dielectric_constant": 14.8, "mean_born_charges_e": {"Ge": 3.45, "Hf": 4.73, "In": 3.27, "O": -2.09}}, "run_times": ["r²SCAN+rVV10 relaxation, perturbation theory with a field and Allen–Feldman sums in our DFT code (99 atoms): 715 s on 16 vCPUs (AMD EPYC)."]}